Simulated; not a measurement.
{"formula": "Ni8Si2As", "space_group": "C2/m", "property": "plasma frequency and Fermi velocity", "method": {"name": "r²SCAN", "program": "The DFT code and BoltzTraP2 26.3.1", "known_error": "In our tests on 28 metals, its plasma frequencies missed the measured ones by 13% in the median and were mostly too high, most of all in the magnets Fe and FeSn, at 1.7 and 2.6 times the measured."}, "notes": ["BoltzTraP2 interpolated the bands from 1352 irreducible k-points. The sums over the Fermi surface are at 300 K, without spin–orbit coupling. The plasma frequency is Drude's, unscreened. All electrons are taken to have one mean free path λ, which isn't calculated. Correlations that make electrons heavier are left out."], "structure": {"cell": {"a": 12.877, "b": 3.696, "c": 5.508, "beta": 111.2}, "sites": [["Ni", "4i", 0.0964, 0, 0.4566], ["Ni", "4i", 0.1704, 0, 0.9384], ["Ni", "4i", 0.3101, 0, 0.724], ["Ni", "4i", 0.4736, 0, 0.241], ["Si", "4i", 0.3139, 0, 0.3194], ["As", "2a", 0, 0, 0]], "relaxed_in": "r²SCAN", "starting_structure": "a calculated one from the Alexandria database"}, "values": {"plasma_frequency_eV": 3.98, "rms_fermi_velocity_1e5_m_per_s": 3.42, "resistivity_times_mean_free_path_1e-16_ohm_m2": 11.4, "lowest_plasma_frequency_eV": 3.14, "highest_plasma_frequency_eV": 4.34, "resistivity_times_mean_free_path_along_best_axis_1e-16_ohm_m2": 9.57, "resistivity_times_mean_free_path_along_worst_axis_1e-16_ohm_m2": 16.2}, "ground_state": {"method": "r²SCAN", "program": "dft", "energy_above_hull_meV_per_atom": 49, "magnetic_order": "none"}, "notes_on_the_results": {"notes": ["The plasma frequency is 4.34 eV along c, 4.34 along b and 3.14 normal to the bc plane, with a root mean square of 3.98. On their own k-mesh, these sums have 0.58 states per eV and atom at the Fermi level.", "The resistivity times λ is 9.57 × 10⁻¹⁶ Ω m² at 3° from c, 10.3 along b and 16.2 at 3° from the normal to the bc plane, with a harmonic mean of 11.4."]}, "run_times": {"this_property": ["r²SCAN single point with band energies, 6 runs (11 atoms, 384 k-points): from 14 s (bands at 176 k-points) to 33 s (bands at 676 k-points) on 16 vCPUs, summing to 2.2 min.", "BoltzTraP2, band interpolation and Boltzmann transport, 3 runs (11 atoms, 6 bands): from 6 s (176 irreducible k-points) to 14 s (1,352 irreducible k-points) on 4 vCPUs (AMD EPYC), summing to 27 s.", "Together these used 38 vCPU-minutes."]}}